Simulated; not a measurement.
{"series": "the step X–Y + H₂ → X–H + H–Y (X and Y are the bond's own atoms), at the bonds of one interface in a stack of HfO₂/nitrided SiO₂ on Si(001), at interface 2, the first interface of SiO₂ with HfO₂", "what_changes": "the bond", "about": "These values are gathered from the members' own records, and the series may have further members that aren't given here. A pair of members is compared in the methods that have both. The methods disagree on it if two put it in opposite orders, each by more than any stated margin, and it's otherwise too close to tell if one is within that margin. Signs are counted likewise. A percentage is null where the mean size is within the margin. Agreement between methods doesn't show that they're right.", "quantities": [{"quantity": "the barrier from the start, in eV", "methods_and_checks": ["Plane-wave PAW DFT, with waves that fade out about a cutoff of 510 eV and end at 561, the one k-point (¼, ¼, ¼) and 0.01 eV of Gaussian smearing. A learned potential proposed each route, and r²SCAN and HSE06 each relaxed its ends and its elastic band, unless a member's note says otherwise. The other hybrids are single points on HSE06's path, and the other functionals on r²SCAN's. Each member has its own lowest route, so the partner atoms can differ, as well as what the series changes. A route has a start and an end. Each is this route's own local minimum, with the reactants or the products side by side, and their lowest form can lie well under it. Against 10 measured activation energies of H₂'s reaction with dangling bonds and of the H's loss, with zero-point terms, HSE06 was 0.35 eV off on average (16% of their size). That missed our marks, but beat predicting no change between like cases. The others' mean misses were: HISS 0.36 eV (17%), r²SCAN 0.39 eV (18%). At the Si and Ge of a channel, its barriers counted from H₂ in the gas were on average 0.33 eV too low (21%), and its energies to free an H atom 0.48 eV too high (18%). Some of the measured barriers count from H₂ dissolved in the oxide, which could move that first error by 0.1 eV (6%) either way. Those are all in Si, SiGe, SiC or SiO₂, and no other material's, passivant's or step's energy was checked."], "members": [{"member": "one of the stack's own Hf–O bonds, at Hf250–O208, 1.1 Å into the amorphous SiO₂ from interface 2, the first interface of SiO₂ with HfO₂", "note": "In HSE06 and r²SCAN the step between the relaxed ends differs from its name, as Si125–O208 also breaks, H107–Si145 also forms and Si125–H292 also forms. In HSE06 and r²SCAN the program warned that an end may lie above its minimum, which would make the barrier from it too low.", "HSE06": 2.34, "HISS": 2.43, "r²SCAN": 2.5, "r²SCAN+rVV10": 2.55, "RPBE": 2.55}, {"member": "one of the stack's own Si–O bonds, at Si138–O270, 1.4 Å into the amorphous SiO₂ from interface 2, the first interface of SiO₂ with HfO₂", "note": "In HSE06 and r²SCAN the program warned that an end may lie above its minimum, which would make the barrier from it too low. In r²SCAN the path dips at least 0.07 eV under its start on that side of the top, so the barrier from that dip is higher. In r²SCAN another route's start, with the reactants placed otherwise, lies 0.19 eV under this one's, so the barrier from there is that much higher. The two paths differ in whether N159–Hf205 changes, so some of the functionals' spread may come from that.", "HSE06": 2.08, "HISS": 2.18, "r²SCAN": 2.08, "r²SCAN+rVV10": 2.09, "RPBE": 2.0}], "agreement": {"margin": 0.05, "all methods": {"on_each_member's_sign": {"agree": 2, "disagree": 0}, "on_each_pair's_order": {"agree": 1, "disagree": 0}}, "HISS against HSE06": {"on_each_member's_sign": {"agree": 2, "disagree": 0}, "on_each_pair's_order": {"agree": 1, "disagree": 0}, "mean_difference": 0.095, "mean_absolute_difference_as_percent_of_the_mean_size": 4.3, "mean_absolute_difference_in_changes_between_members_as_percent_of_their_mean_size": 3.8}, "r²SCAN against HSE06": {"on_each_member's_sign": {"agree": 2, "disagree": 0}, "on_each_pair's_order": {"agree": 1, "disagree": 0}, "mean_difference": 0.08, "mean_absolute_difference_as_percent_of_the_mean_size": 3.6, "mean_absolute_difference_in_changes_between_members_as_percent_of_their_mean_size": 61.5}, "r²SCAN+rVV10 against HSE06": {"on_each_member's_sign": {"agree": 2, "disagree": 0}, "on_each_pair's_order": {"agree": 1, "disagree": 0}, "mean_difference": 0.11, "mean_absolute_difference_as_percent_of_the_mean_size": 5.0, "mean_absolute_difference_in_changes_between_members_as_percent_of_their_mean_size": 76.9}, "RPBE against HSE06": {"on_each_member's_sign": {"agree": 2, "disagree": 0}, "on_each_pair's_order": {"agree": 1, "disagree": 0}, "mean_difference": 0.065, "mean_absolute_difference_as_percent_of_the_mean_size": 6.6, "mean_absolute_difference_in_changes_between_members_as_percent_of_their_mean_size": 111.5}}}, {"quantity": "the reverse barrier, in eV", "methods_and_checks": ["Plane-wave PAW DFT, with waves that fade out about a cutoff of 510 eV and end at 561, the one k-point (¼, ¼, ¼) and 0.01 eV of Gaussian smearing. A learned potential proposed each route, and r²SCAN and HSE06 each relaxed its ends and its elastic band, unless a member's note says otherwise. The other hybrids are single points on HSE06's path, and the other functionals on r²SCAN's. Each member has its own lowest route, so the partner atoms can differ, as well as what the series changes. A route has a start and an end. Each is this route's own local minimum, with the reactants or the products side by side, and their lowest form can lie well under it. Against 10 measured activation energies of H₂'s reaction with dangling bonds and of the H's loss, with zero-point terms, HSE06 was 0.35 eV off on average (16% of their size). That missed our marks, but beat predicting no change between like cases. The others' mean misses were: HISS 0.36 eV (17%), r²SCAN 0.39 eV (18%). At the Si and Ge of a channel, its barriers counted from H₂ in the gas were on average 0.33 eV too low (21%), and its energies to free an H atom 0.48 eV too high (18%). Some of the measured barriers count from H₂ dissolved in the oxide, which could move that first error by 0.1 eV (6%) either way. Those are all in Si, SiGe, SiC or SiO₂, and no other material's, passivant's or step's energy was checked."], "members": [{"member": "one of the stack's own Hf–O bonds, at Hf250–O208, 1.1 Å into the amorphous SiO₂ from interface 2, the first interface of SiO₂ with HfO₂", "note": "In HSE06 and r²SCAN the step between the relaxed ends differs from its name, as Si125–O208 also breaks, H107–Si145 also forms and Si125–H292 also forms. In HSE06 and r²SCAN the program warned that an end may lie above its minimum, which would make the barrier from it too low.", "HSE06": 0.77, "HISS": 0.85, "r²SCAN": 0.77, "r²SCAN+rVV10": 0.76, "RPBE": 0.67}, {"member": "one of the stack's own Si–O bonds, at Si138–O270, 1.4 Å into the amorphous SiO₂ from interface 2, the first interface of SiO₂ with HfO₂", "note": "In HSE06 and r²SCAN the program warned that an end may lie above its minimum, which would make the barrier from it too low. In r²SCAN the path dips at least 0.07 eV under its start on that side of the top, so the barrier from that dip is higher. In r²SCAN another route's start, with the reactants placed otherwise, lies 0.19 eV under this one's, so the barrier from there is that much higher. The two paths differ in whether N159–Hf205 changes, so some of the functionals' spread may come from that.", "HSE06": 0.58, "HISS": 0.61, "r²SCAN": 0.52, "r²SCAN+rVV10": 0.52, "RPBE": 0.58}], "agreement": {"margin": 0.05, "all methods": {"on_each_member's_sign": {"agree": 2, "disagree": 0}, "on_each_pair's_order": {"agree": 1, "disagree": 0}}, "HISS against HSE06": {"on_each_member's_sign": {"agree": 2, "disagree": 0}, "on_each_pair's_order": {"agree": 1, "disagree": 0}, "mean_difference": 0.055, "mean_absolute_difference_as_percent_of_the_mean_size": 8.1, "mean_absolute_difference_in_changes_between_members_as_percent_of_their_mean_size": 26.3}, "r²SCAN against HSE06": {"on_each_member's_sign": {"agree": 2, "disagree": 0}, "on_each_pair's_order": {"agree": 1, "disagree": 0}, "mean_difference": -0.03, "mean_absolute_difference_as_percent_of_the_mean_size": 4.4, "mean_absolute_difference_in_changes_between_members_as_percent_of_their_mean_size": 31.6}, "r²SCAN+rVV10 against HSE06": {"on_each_member's_sign": {"agree": 2, "disagree": 0}, "on_each_pair's_order": {"agree": 1, "disagree": 0}, "mean_difference": -0.035, "mean_absolute_difference_as_percent_of_the_mean_size": 5.2, "mean_absolute_difference_in_changes_between_members_as_percent_of_their_mean_size": 26.3}, "RPBE against HSE06": {"on_each_member's_sign": {"agree": 2, "disagree": 0}, "on_each_pair's_order": {"agree": 1, "disagree": 0}, "mean_difference": -0.05, "mean_absolute_difference_as_percent_of_the_mean_size": 7.4, "mean_absolute_difference_in_changes_between_members_as_percent_of_their_mean_size": 52.6}}}, {"quantity": "the reaction energy, in eV", "methods_and_checks": ["Plane-wave PAW DFT, with waves that fade out about a cutoff of 510 eV and end at 561, the one k-point (¼, ¼, ¼) and 0.01 eV of Gaussian smearing. A learned potential proposed each route, and r²SCAN and HSE06 each relaxed its ends and its elastic band, unless a member's note says otherwise. The other hybrids are single points on HSE06's path, and the other functionals on r²SCAN's. Each member has its own lowest route, so the partner atoms can differ, as well as what the series changes. A route has a start and an end. Each is this route's own local minimum, with the reactants or the products side by side, and their lowest form can lie well under it. Against 10 measured activation energies of H₂'s reaction with dangling bonds and of the H's loss, with zero-point terms, HSE06 was 0.35 eV off on average (16% of their size). That missed our marks, but beat predicting no change between like cases. The others' mean misses were: HISS 0.36 eV (17%), r²SCAN 0.39 eV (18%). At the Si and Ge of a channel, its barriers counted from H₂ in the gas were on average 0.33 eV too low (21%), and its energies to free an H atom 0.48 eV too high (18%). Some of the measured barriers count from H₂ dissolved in the oxide, which could move that first error by 0.1 eV (6%) either way. Those are all in Si, SiGe, SiC or SiO₂, and no other material's, passivant's or step's energy was checked."], "members": [{"member": "one of the stack's own Hf–O bonds, at Hf250–O208, 1.1 Å into the amorphous SiO₂ from interface 2, the first interface of SiO₂ with HfO₂", "note": "In HSE06 and r²SCAN the step between the relaxed ends differs from its name, as Si125–O208 also breaks, H107–Si145 also forms and Si125–H292 also forms. In HSE06 and r²SCAN the program warned that an end may lie above its minimum, which would make the barrier from it too low.", "HSE06": 1.57, "HISS": 1.58, "r²SCAN": 1.73, "r²SCAN+rVV10": 1.8, "RPBE": 1.88}, {"member": "one of the stack's own Si–O bonds, at Si138–O270, 1.4 Å into the amorphous SiO₂ from interface 2, the first interface of SiO₂ with HfO₂", "note": "In HSE06 and r²SCAN the program warned that an end may lie above its minimum, which would make the barrier from it too low. In r²SCAN the path dips at least 0.07 eV under its start on that side of the top, so the barrier from that dip is higher. In r²SCAN another route's start, with the reactants placed otherwise, lies 0.19 eV under this one's, so the barrier from there is that much higher. The two paths differ in whether N159–Hf205 changes, so some of the functionals' spread may come from that.", "HSE06": 1.5, "HISS": 1.57, "r²SCAN": 1.57, "r²SCAN+rVV10": 1.57, "RPBE": 1.42}], "agreement": {"margin": 0.05, "all methods": {"on_each_member's_sign": {"agree": 2, "disagree": 0}, "on_each_pair's_order": {"agree": 0, "disagree": 0, "too_close_to_tell": 1}}, "HISS against HSE06": {"on_each_member's_sign": {"agree": 2, "disagree": 0}, "on_each_pair's_order": {"agree": 0, "disagree": 0, "too_close_to_tell": 1}, "mean_difference": 0.04, "mean_absolute_difference_as_percent_of_the_mean_size": 2.6, "mean_absolute_difference_in_changes_between_members_as_percent_of_their_mean_size": 85.7}, "r²SCAN against HSE06": {"on_each_member's_sign": {"agree": 2, "disagree": 0}, "on_each_pair's_order": {"agree": 1, "disagree": 0}, "mean_difference": 0.115, "mean_absolute_difference_as_percent_of_the_mean_size": 7.5, "mean_absolute_difference_in_changes_between_members_as_percent_of_their_mean_size": 128.6}, "r²SCAN+rVV10 against HSE06": {"on_each_member's_sign": {"agree": 2, "disagree": 0}, "on_each_pair's_order": {"agree": 1, "disagree": 0}, "mean_difference": 0.15, "mean_absolute_difference_as_percent_of_the_mean_size": 9.8, "mean_absolute_difference_in_changes_between_members_as_percent_of_their_mean_size": 228.6}, "RPBE against HSE06": {"on_each_member's_sign": {"agree": 2, "disagree": 0}, "on_each_pair's_order": {"agree": 1, "disagree": 0}, "mean_difference": 0.115, "mean_absolute_difference_as_percent_of_the_mean_size": 12.7, "mean_absolute_difference_in_changes_between_members_as_percent_of_their_mean_size": 557.1}}}, {"quantity": "the top's height over the separated reactants, with the site neutral, any molecule in the gas and any carrier at the band edge of Si, in eV", "methods_and_checks": ["Plane-wave PAW DFT, with waves that fade out about a cutoff of 510 eV and end at 561, the one k-point (¼, ¼, ¼) and 0.01 eV of Gaussian smearing. A learned potential proposed each route, and r²SCAN and HSE06 each relaxed its ends and its elastic band, unless a member's note says otherwise. The other hybrids are single points on HSE06's path, and the other functionals on r²SCAN's. Each member has its own lowest route, so the partner atoms can differ, as well as what the series changes. A route has a start and an end. Each is this route's own local minimum, with the reactants or the products side by side, and their lowest form can lie well under it. Against 10 measured activation energies of H₂'s reaction with dangling bonds and of the H's loss, with zero-point terms, HSE06 was 0.35 eV off on average (16% of their size). That missed our marks, but beat predicting no change between like cases. The others' mean misses were: HISS 0.36 eV (17%), r²SCAN 0.39 eV (18%). At the Si and Ge of a channel, its barriers counted from H₂ in the gas were on average 0.33 eV too low (21%), and its energies to free an H atom 0.48 eV too high (18%). Some of the measured barriers count from H₂ dissolved in the oxide, which could move that first error by 0.1 eV (6%) either way. Those are all in Si, SiGe, SiC or SiO₂, and no other material's, passivant's or step's energy was checked."], "members": [{"member": "one of the stack's own Hf–O bonds, at Hf250–O208, 1.1 Å into the amorphous SiO₂ from interface 2, the first interface of SiO₂ with HfO₂", "note": "In HSE06 and r²SCAN the step between the relaxed ends differs from its name, as Si125–O208 also breaks, H107–Si145 also forms and Si125–H292 also forms. In HSE06 and r²SCAN the program warned that an end may lie above its minimum, which would make the barrier from it too low.", "HSE06": 2.48, "HISS": 2.53, "r²SCAN": 2.58, "r²SCAN+rVV10": 2.53, "RPBE": 2.88}, {"member": "one of the stack's own Si–O bonds, at Si138–O270, 1.4 Å into the amorphous SiO₂ from interface 2, the first interface of SiO₂ with HfO₂", "note": "In HSE06 and r²SCAN the program warned that an end may lie above its minimum, which would make the barrier from it too low. In r²SCAN the path dips at least 0.07 eV under its start on that side of the top, so the barrier from that dip is higher. In r²SCAN another route's start, with the reactants placed otherwise, lies 0.19 eV under this one's, so the barrier from there is that much higher. The two paths differ in whether N159–Hf205 changes, so some of the functionals' spread may come from that.", "HSE06": 2.27, "HISS": 2.33, "r²SCAN": 2.23, "r²SCAN+rVV10": 2.14, "RPBE": 2.43}], "agreement": {"margin": 0.05, "all methods": {"on_each_member's_sign": {"agree": 2, "disagree": 0}, "on_each_pair's_order": {"agree": 1, "disagree": 0}}, "HISS against HSE06": {"on_each_member's_sign": {"agree": 2, "disagree": 0}, "on_each_pair's_order": {"agree": 1, "disagree": 0}, "mean_difference": 0.055, "mean_absolute_difference_as_percent_of_the_mean_size": 2.3, "mean_absolute_difference_in_changes_between_members_as_percent_of_their_mean_size": 4.8}, "r²SCAN against HSE06": {"on_each_member's_sign": {"agree": 2, "disagree": 0}, "on_each_pair's_order": {"agree": 1, "disagree": 0}, "mean_difference": 0.03, "mean_absolute_difference_as_percent_of_the_mean_size": 2.9, "mean_absolute_difference_in_changes_between_members_as_percent_of_their_mean_size": 66.7}, "r²SCAN+rVV10 against HSE06": {"on_each_member's_sign": {"agree": 2, "disagree": 0}, "on_each_pair's_order": {"agree": 1, "disagree": 0}, "mean_difference": -0.04, "mean_absolute_difference_as_percent_of_the_mean_size": 3.8, "mean_absolute_difference_in_changes_between_members_as_percent_of_their_mean_size": 85.7}, "RPBE against HSE06": {"on_each_member's_sign": {"agree": 2, "disagree": 0}, "on_each_pair's_order": {"agree": 1, "disagree": 0}, "mean_difference": 0.28, "mean_absolute_difference_as_percent_of_the_mean_size": 11.8, "mean_absolute_difference_in_changes_between_members_as_percent_of_their_mean_size": 114.3}}}]}